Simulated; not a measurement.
{"formula": "CaIr12B6", "space_group": "R-3m", "property": "optical response and colour of a metal", "method": {"name": "r²SCAN", "program": "dft", "known_error": "In our tests on 21 metals, its reflectance near 633 nm missed the measured one by 4 percentage points in the median, but by 19 to 28 in copper, TiN and AuAl₂, and in an earlier test by 38 in VN."}, "notes": ["The spectrum is that of independent particles, without local fields or spin–orbit coupling. The free electrons' damping isn't calculated, but taken as 0.1 eV. The transitions between bands are smeared by 0.1 eV, and their lifetimes, which would smooth peaks and dips, are left out.", "A reflectance is a flat surface's at normal incidence, and the colour is that of its mirror reflection in daylight. They and ε are means over polarisations. The film is free-standing and has that mean ε, and the sunlight is AM1.5G. The sphere is far smaller than the wavelength, and a value for a range is a mean over photon energy.", "The lowest plasmon is taken as the first energy at which ε₁ rises through zero with an ε₂ under 2, or under 5 if that zero is sharp. The strongest peak of energy loss can lie far higher. Over 8 eV ε₁ often grazes zero, so the plasmon can be many eV wide, and another zero could have counted. Its energy hasn't been tested against measurement."], "structure": {"cell": {"a": 10.211, "c": 8.154}, "sites": [["Ca", "3a", 0, 0, 0], ["Ir", "18g", 0.3648, 0, 0.5], ["Ir", "18h", 0.0878, 0.9122, 0.3598], ["B", "18h", 0.1459, 0.8541, 0.6247]], "relaxed_in": "r²SCAN", "starting_structure": "a calculated one from the Alexandria database"}, "values": {"unscreened_plasma_energy_of_free_electrons_eV": 2.92, "least_unscreened_plasma_energy_over_polarisations_eV": 2.79, "polarisation_of_plasmon_and_onset": "along c", "lowest_plasmon_eV": 16.45, "interband_onset_eV": null, "reflectance_percent": {"450 nm": 56, "550 nm": 56, "633 nm": 58, "650 nm": 58}, "permittivity_at_633_nm": {"ε1": 2.7, "ε2": 28}, "interband_ε2": {"0.5 eV": 79, "0.75 eV": 42, "1 eV": 32, "1.25 eV": 27, "1.5 eV": 29, "2 eV": 27, "3 eV": 18, "5 eV": 9.1}, "colour_CIELAB": {"L*": 80, "a*": 1, "b*": 1, "C*": 1}, "sunlight_absorbed_by_an_opaque_piece_percent": 42, "daylight_through_a_10_nm_film_percent": 17, "width_of_hyperbolic_range_eV": 0.0, "absorption_of_a_small_sphere_in_water_um2_per_um3": {"400 to 700 nm": 11, "700 to 1350 nm": 4.2}, "mean_interband_ε2_from_800_to_2500_nm": 37}, "ground_state": {"method": "r²SCAN", "program": "dft", "energy_above_hull_meV_per_atom": 77, "magnetic_order": "none"}, "notes_on_the_results": {"notes": ["The free electrons' plasma energy is 2.92 eV (2.8 across c and 3.2 along c). The plasmon is given for light polarised along c, where the crystal conducts best. That polarisation's ε₁ first rises through zero at 1.18 eV, but with an ε₂ of 28 that is too damped to count as a plasmon. The lowest zero that is sharp, or has little loss, is the plasmon at 16.45 eV.", "For light polarised along c, the ε₂ of the transitions between bands is already over 1 at 0.3 eV, the lowest energy that is looked at, so no onset is given. A clear window, in which it stays under 1 just above the plasmon, is looked for only where the plasmon lies under 5 eV.", "At 633 nm, depending on the polarisation, it reflects 59% across c and 55% along c, a contrast of 3 points by the unrounded values.", "The absorption of a small sphere of it in water has no strong, clear peak between 0.5 and 5 eV, but rises to 51 μm² per μm³ by 5 eV. The sphere's plasmon needs ε₁ near −3.5 and a small ε₂.", "From 5.44 eV to 6.65 eV, ε₁ is negative for one polarisation and positive for another, and that is the widest of several such stretches. But to count as hyperbolic it has to be larger in size than ε₂ in both, and no such range is 0.05 eV wide. Within that stretch it comes nearest at 5.88 eV, where ε is −1.1 + 8.5i across c and 1.9 + 9.2i along c."]}, "run_times": {"this_property": ["r²SCAN single point with independent-particle optics (19 atoms, 7×7×7 k-mesh, 261 bands, k·p interpolation between the k-points): 94 s on 16 vCPUs (Intel Xeon)."]}}